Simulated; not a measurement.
{"formula": "NaAl11O17", "space_group": "R3m", "property": "spin–orbit splittings at the band edges", "method": {"name": "r²SCAN with spin–orbit coupling", "program": "dft", "known_error": "In our tests on 11 semiconductors with no atom heavier than tellurium, r²SCAN's split-off energies were typically 5% under the measured ones (in Carrier and Wei, arXiv:cond-mat/0403409), while its gaps are usually too narrow, and its spin splittings have had only one test against measurement (Sakano et al., arXiv:1205.3005)."}, "notes": ["The bands, and so the gap, were made self-consistent with spin–orbit coupling, with no atom moved.", "Coordinates of k are in the reciprocal axes of the conventional cell.", "The remaining notes are on the crystal's structure and ground state.", "The gap in r²SCAN is typically 20 to 30% too narrow, by our tests."], "structure": {"cell": {"a": 5.597, "c": 33.875}, "sites": [["Na", "3a", 0, 0, -0.0001], ["Al", "3a", 0, 0, 0.1754], ["Al", "3a", 0, 0, 0.2746], ["Al", "3a", 0, 0, 0.3743], ["Al", "3a", 0, 0, 0.475], ["Al", "3a", 0, 0, 0.8249], ["Al", "9b", 0.1653, 0.8347, 0.5627], ["Al", "9b", 0.1672, 0.8328, 0.754], ["O", "3a", 0, 0, 0.1215], ["O", "3a", 0, 0, 0.3246], ["O", "3a", 0, 0, 0.528], ["O", "3a", 0, 0, 0.7306], ["O", "3a", 0, 0, 0.9203], ["O", "9b", 0.156, 0.844, 0.8579], ["O", "9b", 0.1629, 0.8371, 0.0607], ["O", "9b", 0.1677, 0.8323, 0.2541], ["O", "9b", 0.1761, 0.8239, 0.458]], "relaxed_in": "r²SCAN", "starting_structure": "a calculated one from the Materials Project"}, "values": {"r²SCAN_gap_without_the_coupling_eV": 5.34, "r²SCAN_gap_with_the_coupling_eV": 5.33, "valence_top_at": "zone-boundary point k = (0, 0, 1.5)", "conduction_bottom_at": "Γ", "valence_spin_splitting_meV": 0, "valence_spin_splitting_coefficient_α_eV_Å": "under 0.05", "conduction_spin_splitting_meV": 0, "conduction_spin_splitting_coefficient_α_eV_Å": "under 0.05"}, "measured": ["Measured on NaAl11O17 (β-alumina, P63/mmc): band gap 6.0 eV."], "ground_state": {"method": "r²SCAN", "program": "dft", "energy_above_hull_meV_per_atom": 17, "magnetic_order": "none"}, "notes_on_the_results": {"notes": ["Without the coupling, neither edge is a threefold level that lies clear of the other bands, so no split-off energy is given.", "Spins at the valence edge: the band's two branches lie within 1 meV of each other. Near the zone-boundary point k = (0, 0, 1.5) they have no splitting that is linear in k, or one with a coefficient under 0.05 eV Å.", "Spins at the conduction edge: the band's two branches lie within 1 meV of each other. Near Γ they have no splitting that is linear in k, or one with a coefficient under 0.05 eV Å."]}, "run_times": {"this_property": ["r²SCAN+SOC single point with band energies (29 atoms, 32 k-points, with a search for the band edges over many further k-points): 91 s on 16 vCPUs (Intel Xeon)."]}}